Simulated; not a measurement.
{"material": "amorphous Sb₃₉Se₆₁", "family": "selector and phase-change alloys", "design": {"base": "Se", "second": "Sb", "second_percent": 39, "third": null, "third_percent": 0, "fourth": null, "fourth_percent": 0}, "nominal_atomic_percent": {"Sb": 39.0, "Se": 61.0}, "method": "One cell of this glass, which learned potentials quenched from the melt and DFT then relaxed. One cell's values scatter about the glass's. The melts were cooled under a load, which was chosen to bring six trial glasses near their measured densities. So fast a quench leaves more disorder than a real glass has, and the composition may really crystallise or unmix. VASP then calculated the cells in r²SCAN+rVV10 at one k-point, without spin. A cell counts as relaxed if no force is over 0.15 eV/Å. A learned potential proposes how the ions follow a strain or a field, and directions in which it slides are pinned. That can leave one cell's modulus a fifth too high. The moduli are Voigt's averages, an upper bound. Neighbours are counted within 0.4 Å of the sum of their covalent radii but not across four-membered rings, and their means are over the atoms. The mean bond length averages each kind of bond's median. The formation energy is from the elements' crystals and molecules, whose runs had their own cutoff and k-meshes, with no correction. The electrons' responses are plain r²SCAN's. The spectrum is of independent electrons on a finer mesh, with the empty bands raised by HSE06's shift. Tauc's line is fitted where α is 100,000 to 400,000 per cm. The index is at 1550 nm, from that spectrum alone. The index leaves out the defects' absorption, below the Tauc gap or under 0.25 eV in r²SCAN. A nearly gapless cell's index can be a fifth from the others'.", "check_against_measurements": {"summary": "Against measurements on chalcogenide films and glasses, this method's mean error, and its root-mean-square error in a change, were: density 3% low and 4% (32 cases, and 1 with no value); Young's modulus 14% low and 20% (32 cases); index 7% high and 11% (18 cases); dielectric constant κ 4% high and 24% (8 cases, and 2 with no value); Tauc gap 22% low and 29% (27 cases). Over amorphous materials of all sorts, they were 1% high and 2% for 50 bond lengths, and 1% high and 13% for 53 coordination numbers. Between like materials the Tauc gap did no better than predicting no change. There were too few cases to judge dielectric constant κ. No formation energy or thermal conductivity was compared.", "properties": {"density": {"bar": "met", "least_change_taken_as_resolved": "10%"}, "Young's modulus": {"bar": "missed, with an error in a change of 20%, against a bar of 13% and 44% for predicting no change", "least_change_taken_as_resolved": "22%"}, "refractive index": {"bar": "missed, with an error in a change of 11%, against a bar of 3.5% and 22% for predicting no change", "least_change_taken_as_resolved": "13%"}, "mean bond length": {"bar": "missed, with an error in a change of 2.7% among films, against a bar of 2% and 22% for predicting no change", "least_change_taken_as_resolved": "4%"}, "mean coordination number": {"bar": "missed, with an error in a change of 13% (15% among films), against a bar of 10% and 69% for predicting no change", "least_change_taken_as_resolved": "17%"}}, "failed": {"Tauc gap, between like materials": "an error in a change of 29%, against a bar of 9% and 24% for predicting no change"}}, "atoms_in_the_cell": {"Sb": 40, "Se": 62}, "density_g_per_cm3": 5.175, "youngs_modulus_gpa": 15.176, "mean_bond_length_angstrom": 2.636, "formation_energy_ev_per_atom": -0.187, "bulk_modulus_gpa": 14.271, "shear_modulus_gpa": 5.736, "failures": [], "structure_from_the_learned_potential": {"cubic_cell_side_angstrom": 14.558, "positions_angstrom": {"Sb": [[12.684, 1.347, 14.45], [11.499, 4.972, 1.002], [4.964, 9.246, 3.525], [6.401, 12.932, 2.257], [9.757, 1.525, 3.604], [10.316, 10.464, 11.687], [10.12, 12.132, 0.903], [9.802, 14.531, 9.19], [1.958, 3.959, 12.79], [5.385, 6.517, 6.69], [12.9, 12.243, 8.106], [1.391, 7.539, 11.785], [1.785, 5.84, 3.722], [8.016, 5.006, 3.422], [13.918, 9.232, 5.35], [12.952, 3.283, 10.787], [10.332, 6.221, 11.626], [8.136, 8.888, 4.816], [13.673, 14.192, 11.285], [10.845, 8.444, 8.067], [13.65, 11.845, 1.341], [2.137, 11.152, 9.257], [7.451, 2.677, 10.622], [6.372, 3.66, 14.175], [1.758, 3.117, 6.303], [4.527, 1.658, 3.574], [1.317, 14.476, 2.548], [7.581, 9.211, 8.637], [2.366, 0.219, 8.376], [11.635, 4.333, 5.082], [8.013, 13.102, 12.492], [13.892, 5.979, 7.671], [1.531, 11.107, 12.88], [9.757, 12.084, 6.121], [5.072, 6.506, 0.937], [6.51, 9.648, 12.533], [12.679, 8.599, 14.538], [5.071, 6.32, 10.602], [5.674, 1.519, 7.785], [3.47, 0.821, 13.769]], "Se": [[0.047, 10.61, 10.773], [10.1, 11.449, 8.628], [13.666, 6.677, 4.888], [5.047, 8.376, 8.567], [13.776, 3.399, 7.233], [4.755, 3.831, 12.104], [3.255, 13.537, 1.042], [9.339, 3.142, 5.612], [6.647, 0.248, 4.08], [8.813, 14.301, 0.122], [13.846, 5.687, 10.56], [4.983, 3.081, 5.701], [8.003, 6.774, 6.369], [13.588, 6.481, 1.242], [2.678, 13.349, 10.557], [13.496, 3.709, 13.339], [8.064, 7.237, 11.042], [6.691, 11.005, 10.3], [9.648, 2.61, 9.278], [11.829, 8.341, 11.147], [10.419, 6.101, 3.282], [11.254, 5.818, 7.825], [8.803, 14.474, 6.817], [8.676, 3.09, 1.736], [11.482, 0.743, 12.222], [11.874, 13.676, 2.115], [4.427, 9.071, 1.026], [7.487, 6.997, 1.744], [0.913, 12.294, 7.243], [12.093, 11.628, 13.091], [3.315, 9.439, 11.962], [2.38, 8.848, 3.739], [1.149, 3.254, 3.806], [6.96, 10.591, 6.439], [3.705, 2.286, 9.273], [5.924, 4.859, 8.602], [10.652, 9.148, 5.492], [12.371, 0.293, 8.663], [2.554, 6.025, 9.986], [2.136, 6.239, 13.936], [12.149, 9.875, 2.234], [13.4, 9.118, 7.931], [1.924, 9.053, 6.04], [0.675, 12.112, 3.376], [5.852, 1.207, 0.186], [8.847, 9.828, 13.754], [2.418, 2.824, 0.52], [6.638, 0.229, 11.027], [4.664, 11.749, 3.861], [0.146, 14.42, 13.846], [8.593, 3.294, 12.848], [8.547, 11.707, 3.09], [2.279, 5.713, 6.333], [10.085, 6.71, 14.206], [4.565, 13.832, 7.251], [5.827, 12.06, 13.459], [12.331, 12.637, 5.647], [4.48, 5.5, 3.238], [2.785, 0.043, 4.687], [0.703, 9.359, 0.086], [12.216, 2.411, 3.359], [0.531, 1.76, 10.613]]}}, "structure_relaxed_by_dft": {"cubic_cell_side_angstrom": 14.634, "positions_angstrom": {"Sb": [[12.763, 1.205, 14.296], [11.515, 4.535, 1.235], [4.691, 9.258, 3.952], [6.143, 12.69, 2.41], [9.931, 1.53, 3.576], [9.651, 10.103, 12.036], [10.024, 12.2, 0.483], [9.738, 14.575, 9.186], [1.578, 3.944, 12.865], [5.473, 6.368, 6.539], [12.738, 12.052, 8.626], [1.172, 7.239, 11.087], [1.589, 5.944, 3.818], [8.172, 5.036, 3.558], [13.888, 10.094, 5.349], [12.904, 3.071, 10.708], [10.438, 6.383, 11.797], [8.044, 9.112, 4.402], [14.337, 14.176, 11.26], [10.682, 8.353, 7.519], [13.771, 11.394, 0.895], [2.389, 11.321, 10.104], [7.58, 2.893, 10.694], [6.619, 4.055, 14.19], [1.881, 3.099, 6.306], [4.327, 1.487, 3.519], [1.064, 14.534, 2.629], [7.151, 9.38, 8.461], [2.558, 0.267, 8.457], [11.997, 4.314, 5.121], [7.842, 13.358, 12.357], [14.149, 6.103, 7.478], [2.387, 10.674, 13.73], [9.723, 12.118, 6.129], [5.306, 6.826, 1.073], [6.137, 10.196, 12.123], [13.321, 7.722, 14.535], [5.038, 6.22, 10.596], [5.846, 1.577, 7.664], [3.487, 1.232, 14.003]], "Se": [[0.501, 10.844, 11.874], [10.092, 11.426, 8.636], [13.823, 6.685, 4.908], [4.757, 8.52, 7.891], [13.975, 3.458, 7.289], [4.895, 4.079, 12.195], [3.284, 14.03, 1.233], [9.596, 3.124, 5.604], [6.491, 0.122, 3.96], [8.585, 14.31, 0.064], [13.678, 5.827, 10.629], [5.01, 3.006, 5.581], [8.026, 7.05, 6.126], [13.882, 5.705, 1.505], [2.651, 13.823, 10.94], [13.466, 3.644, 13.298], [8.169, 7.618, 11.899], [6.077, 11.371, 9.777], [9.701, 2.561, 9.249], [11.732, 8.627, 11.456], [10.649, 6.015, 3.288], [11.438, 5.795, 7.547], [8.777, 14.495, 6.768], [8.738, 3.1, 1.797], [11.853, 0.735, 11.897], [11.83, 12.979, 2.071], [4.877, 9.412, 1.393], [7.831, 6.992, 1.76], [1.036, 12.172, 8.118], [11.472, 11.984, 12.981], [3.869, 8.919, 12.43], [2.15, 8.766, 4.266], [1.213, 3.264, 3.846], [7.238, 10.91, 6.291], [3.94, 2.361, 9.255], [6.348, 5.028, 8.65], [10.668, 9.164, 5.026], [12.262, 0.091, 8.587], [2.661, 5.517, 9.804], [1.697, 6.423, 13.518], [12.345, 9.381, 1.703], [13.186, 9.148, 7.764], [1.699, 10.21, 6.297], [0.585, 12.018, 3.039], [5.862, 1.696, 0.352], [8.893, 9.946, 14.545], [2.233, 3.163, 0.605], [6.481, 0.563, 11.186], [4.426, 11.803, 4.179], [0.274, 14.486, 13.834], [8.821, 3.412, 12.903], [8.513, 11.842, 3.105], [2.37, 5.706, 6.344], [10.697, 6.709, 14.407], [4.701, 13.9, 7.373], [5.553, 12.437, 13.264], [12.922, 12.465, 6.064], [4.619, 5.815, 3.285], [2.515, 14.605, 4.791], [1.102, 9.222, 0.724], [12.385, 2.321, 3.142], [0.564, 1.871, 10.466]]}}, "run_times": ["melt and quench on a learned NEP in LAMMPS, and an anneal on PET-MAD-S 1.6, 6 runs (98 to 102 atoms): 840 to 1,170 s each on 4 vCPUs (AMD EPYC).", "r²SCAN+rVV10 relaxation in VASP, 5 runs (98 to 102 atoms): 465 to 1,906 s each on 16 vCPUs (AMD EPYC).", "r²SCAN response to a field in VASP, 2 runs (98 to 102 atoms): 1,559 to 2,605 s each on 16 vCPUs (AMD EPYC, Intel Xeon).", "r²SCAN+rVV10 force constants in VASP, 2 runs (98 to 102 atoms): 372 to 400 s each on 16 vCPUs (AMD EPYC, Intel Xeon).", "r²SCAN+rVV10 elastic constants in VASP, 5 runs (98 to 102 atoms): 794 to 1,509 s each on 16 vCPUs (AMD EPYC).", "HSE06 levels in VASP, 4 runs (98 to 102 atoms): 148 to 267 s each on 16 vCPUs (AMD EPYC).", "r²SCAN optical spectrum in VASP, 4 runs (98 to 102 atoms): 408 to 550 s each on 16 vCPUs (AMD EPYC).", "r²SCAN response to a field in VASP, with no result, 2 runs: 113 to 163 s each on 16 vCPUs (AMD EPYC)."]}